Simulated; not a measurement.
{"formula": "Fe2Sb", "space_group": "I4/mmm", "property": "electric field gradients and quadrupole couplings", "method": {"name": "r²SCAN", "program": "dft", "known_error": "In our tests on 74 crystals, none a known magnet or with a U, 83 quadrupole couplings lay typically 10% from the measured ones, but small ones can be far off, and in four salts with nearly degenerate d orbitals Fe's Mössbauer splittings were mostly 1.6 to 3 times too large."}, "notes": ["The gradients are for atoms at rest. Vzz is the tensor's principal value of largest size. A coupling is the size of eQVzz/h, for the isotope's tabulated quadrupole moment Q (Stone, IAEA, INDC(NDS)-0833, 2021). A site's number counts its element's sites in the structure's order.", "Spin–orbit coupling is left out, which can move the gradients at and beside Sb. In our tests it moved some heavy elements' by next to nothing, and Bi's in Bi₂Se₃ by over half.", "The gradients are those of the magnetic state, whose order, uneven filling of the orbitals or slight distortion can give a site a gradient or an asymmetry that the structure's symmetry forbids. Where it makes a site's atoms differ, the largest is given. An NQR line leaves out the hyperfine field of that order, which would split it.", "The remaining notes are on the crystal's structure and ground state.", "r²SCAN puts the magnetic metals Cr, Fe and Co too low in energy beside many of their compounds, so one that has been made can seem unstable, most of all where that element is among its competing phases.", "r²SCAN can give a metal moments that are too large, or that the real one lacks, and can choose the wrong order."], "caution": "The crystal's structure or ground state is in some doubt; see the notes after the results.", "values": {"sites": {"Fe1": {"Vzz_1e21_V_per_m2": -5.59, "asymmetry": 0.24}, "Fe2": {"Vzz_1e21_V_per_m2": null}, "Sb": {"Vzz_1e21_V_per_m2": -9.75, "asymmetry": 0.0, "Vzz_axis": "along c (towards a neighbouring Fe)", "isotope": "121Sb", "quadrupole_coupling_size_MHz": 128, "highest_NQR_line_MHz": 38.4}}}, "structure": {"cell": {"a": 4.033, "c": 12.096}, "sites": [["Fe", "4c", 0, 0.5, 0], ["Fe", "4e", 0, 0, 0.1191], ["Sb", "4e", 0, 0, 0.3482]], "relaxed_in": "r²SCAN", "starting_structure": "a calculated one from the Alexandria database"}, "ground_state": {"method": "r²SCAN", "program": "dft", "energy_above_hull_meV_per_atom": 31, "magnetic_order": "antiferromagnetic", "kind_of_order_is_decided_in_this_method": false}, "notes_on_the_results": {"notes": ["In 10²¹ V/m², Vzz comes out as −0.17 (asymmetry 0.00) at Fe2. That isn't given as a value, since it changes much with the k-points.", "By Löwdin's projections, Sb's p orbital along the axis of Vzz holds 1.33 electrons, and the two across it 1.26 each on average. These counts move charge from anions to cations, so they compare only between sites with like neighbours, and to about 0.03 electron. In our tests an imbalance of under 0.2 electron followed the gradient poorly.", "At Fe1, a coarser mesh of k-points may change the gradient by up to a quarter, or by 0.04 × 10²¹ V/m² where it is small.", "The remaining notes are on the crystal's structure and ground state.", "The magnetic order is undecided, since the lowest states are too close to rank with confidence."]}, "run_times": {"this_property": ["r²SCAN single point with electric field gradients, 2 runs (12 atoms, spin-polarised): 22 s (432 k-points) and 58 s (968 k-points) on 16 vCPUs (Intel Xeon).", "r²SCAN single point (12 atoms, 432 k-points, spin-polarised): 46 s on 16 vCPUs (Intel Xeon).", "Together these used 34 vCPU-minutes."]}}